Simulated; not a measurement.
{"formula": "BaZn2AlGe", "space_group": "I4mm", "property": "relaxed structure and formation energy", "method": {"name": "r²SCAN", "program": "dft", "known_error": "On alloys and other crystals with few anions or none in our tests, it missed measured formation enthalpies by 0.05 eV per atom and volumes by 1.5% on average. Its competing phases and elements may have used any of our builds. Put on one zero, their energies agreed within 0.13 meV per atom in nine of ten, but about one magnetic run in fifty ended in another state."}, "notes": ["A learned potential took the relaxation's first steps, and DFT finished it. No distortion of lower symmetry was looked for, except any that an order of spins or orbitals brings, so the crystal may be unstable against one.", "The hull is built from a list of measured and predicted phases of these elements, in the same method. Most of those were relaxed by a learned potential and then loosely by DFT, which in a few left the potential's cell as it was.", "The states at the Fermi level are averaged over about 0.1 eV.", "The formation energy is relative to bcc Ba, hcp Zn, fcc Al and diamond Ge.", "Our list of phases has no other structure of this formula, so none was compared."], "values": {"formation_energy_eV_per_atom": -0.367, "energy_above_hull_meV_per_atom": 42, "cohesive_energy_eV_per_atom": 2.86, "band_gap_eV": 0.0, "states_at_fermi_level_per_eV_per_atom": 0.32, "unenhanced_sommerfeld_coefficient_mJ_per_K2_per_mol_of_atoms": 0.76, "density_g_per_cm3": 5.55, "volume_Å3_per_atom": 22.0, "magnetic_order": "none", "dimensions_of_bonding": 3, "is_polar": true, "nearest_neighbours_Å": {"Al–Ge": 2.63, "Zn–Al": 2.64, "Ba–Ge": 3.43}, "neighbours": {"Ba": "4 Ge at 3.43 Å, 4 Al at 3.45 Å and 8 Zn at 3.53 Å", "Zn": "2 Al at 2.64 Å, 2 Ge at 2.67 Å, 4 Zn at 3.18 Å and 4 Ba at 3.53 Å [distorted cuboctahedron]", "Al": "1 Ge at 2.63 Å, 4 Zn at 2.64 Å and 4 Ba at 3.45 Å", "Ge": "1 Al at 2.63 Å, 4 Zn at 2.67 Å and 4 Ba at 3.43 Å"}, "lowest_mixture_of_other_formulas": [{"formula": "BaZn13", "space_group": "Fm-3c", "share_of_atoms": 0.32, "formation_energy_eV_per_atom": -0.216, "structure_is_from": "the Materials Project"}, {"formula": "BaZnGe", "space_group": "P6_3/mmc", "share_of_atoms": 0.309, "formation_energy_eV_per_atom": -0.596, "structure_is_from": "the Materials Project"}, {"formula": "BaAl2Ge2", "space_group": "Pnma", "share_of_atoms": 0.243, "formation_energy_eV_per_atom": -0.495, "structure_is_from": "the Materials Project"}, {"formula": "BaAl4", "space_group": "I4/mmm", "share_of_atoms": 0.129, "formation_energy_eV_per_atom": -0.28, "structure_is_from": "the Materials Project"}], "energy_above_that_mixture_meV_per_atom": 42}, "structure": {"cell": {"a": 4.499, "c": 10.869}, "sites": [["Ba", "2a", 0, 0, 0], ["Zn", "4b", 0, 0.5, 0.25], ["Al", "2a", 0, 0, 0.3765], ["Ge", "2a", 0, 0, 0.6182]], "relaxed_in": "r²SCAN", "before_relaxation": {"source": "a calculated one from the Open Quantum Materials Database", "space_group": "I4mm", "cell": {"a": 4.532, "c": 10.978}, "sites": [["Ba", "2a", 0, 0, 0], ["Zn", "4b", 0, 0.5, 0.2501], ["Al", "2a", 0, 0, 0.3766], ["Ge", "2a", 0, 0, 0.6182]]}}, "notes_on_the_results": {"notes": ["No lower state came from starting with parallel spins."]}, "run_times": {"relaxation_and_ground_state": ["The learned potential PET-MAD, first guess at the structure, which DFT may not use (5 atoms): 13 s on 4 vCPUs (AMD EPYC).", "r²SCAN single point, 5 runs (5 atoms): from 6 s (288 k-points, light settings) to 19 s (288 k-points, spin-polarised, light settings) on 4 vCPUs (Intel Xeon), summing to 65 s.", "r²SCAN relaxation (5 atoms, 400 k-points, 5 steps): 13 s on 4 vCPUs (Intel Xeon).", "r²SCAN relaxation (5 atoms, 864 k-points, 4 steps): 15 s on 16 vCPUs (Intel Xeon).", "r²SCAN single point with band energies (5 atoms, 400 k-points, bands at 184 k-points): 43 s on 4 vCPUs (Intel Xeon).", "Together these used 13 vCPU-minutes."]}}